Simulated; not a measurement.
{"formula": "Ag(AsF6)F", "space_group": "Pnma", "property": "Bader charges", "method": {"name": "r²SCAN, with Bader's analysis of the density", "program": "our DFT code", "known_error": "In our tests on over 100 crystals, our DFT code's and VASP's mean charges of an element differed by 0.01 e in the median, and by about 0.3 e at most, in perchlorates, where our DFT code's match a calculation with all the electrons."}, "notes": ["Sites are numbered by element in the order of the structure's list, and are given only where an element's atoms differ by 0.05 e or more.", "A Bader charge is not an oxidation state: in a salt it's usually smaller, and in an alloy it also counts how the atoms share the space.", "Our own script averages the atoms' charges, and gives any maximum of the density on a bond between two like atoms of a non-metal or metalloid to those atoms.", "The remaining notes are on the crystal's structure and ground state.", "r²SCAN can choose the wrong magnetic order, or give one to a crystal that really has none."], "caution": "The crystal's structure or ground state is in some doubt; see the notes after the results.", "structure": {"cell": {"a": 7.645, "b": 7.052, "c": 9.775}, "sites": [["Ag", "4c", 0.1367, 0.25, 0.2425], ["As", "4c", 0.3053, 0.25, 0.5601], ["F", "4c", 0.0134, 0.25, 0.0164], ["F", "4c", 0.1035, 0.25, 0.6334], ["F", "4c", 0.3899, 0.25, 0.1839], ["F", "8d", 0.1215, 0.5747, 0.1718], ["F", "8d", 0.2397, 0.0771, 0.4412]], "relaxed_in": "r²SCAN", "starting_structure": "a measured one from the Crystallography Open Database"}, "values": {"mean_charges_e": {"Ag": 1.37, "As": 3.26, "F": -0.66}, "charges_of_unlike_sites_e": {"F1": -0.68, "F2": -0.66, "F3": -0.57, "F4": -0.68, "F5": -0.68}, "mean_basin_volumes_Å3": {"Ag": 14.8, "As": 5.0, "F": 14.9}}, "ground_state": {"method": "r²SCAN", "program": "our DFT code", "energy_above_hull_meV_per_atom": 0, "magnetic_order": "antiferromagnetic"}, "notes_on_the_results": {"notes": ["The basins leave out 6% of the cell, where the density is under 0.001 electrons per bohr³.", "The remaining notes are on the crystal's structure and ground state.", "Without a U, the gap in r²SCAN of a compound with moments on an open d shell can be several times too narrow."]}, "run_times": {"this_property": ["Our DFT code, r²SCAN single point with Bader charges (36 atoms, 72 k-points, spin-polarised): 95 s on 16 vCPUs (AMD EPYC)."]}}